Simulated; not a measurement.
{"material": "ZrO2 with Be on 3.12% of the cation sites and compensating vacancies on 1.56% of the O sites, as a (111) film at 0% biaxial strain", "series": ["ZrO2 with 1 X on cation sites and 1 anion vacancy, in a cell of 32 formula units, as a (111) film at 0% strain: the element X changes", "Fluorite oxides with 1 Be on cation sites and 1 anion vacancy, in a cell of 32 formula units, as a (111) film at 0% strain: the host changes", "ZrO2 with 1 Be on cation sites and 1 anion vacancy, in a cell of 32 formula units, as a (111) film: the strain changes"], "method": "Plane-wave PAW DFT in our DFT code, with static nuclei, in a neutral periodic cell of 32 formula units, Zr31BeO63. Structures were searched with the learned potential PET-MAD, which also proposed the steps, and relaxed on r²SCAN+rVV10's forces at the k-point (¼, ¼, ¼). Values in r²SCAN, PBEsol and LDA are each relaxed again in that functional, on its own lattice, and HSE06's are single points on the r²SCAN+rVV10 structures. Energies, gaps and charges are taken on four k-points that include Γ, after a search for lower electronic states, which also tries spin in the main method, and in the others if the gap is narrow. A gap is between the last filled and the first empty level there, a defect's included. The smooth cutoff is centred at 570 eV, or 510 eV in HSE06. The film is a bulk cell with no surfaces, whose plane is held at this strain from the same composition's stress-free polar phase (positive is tensile). It can stretch and shear out of that plane. The polar phase's long axis is a, its polar and spacer layers alternate along b, and its polar axis is c. Space groups are those of the pure oxides. The starting state was tested for a plateau by relaxing its atoms further, towards 0.001 eV/Å, and then its cell if they moved, and any fall of over 0.5 meV per formula unit was kept. The reversed states and any minimum on a route weren't tested so. The cations are in one fixed quasi-random arrangement. VASP 6.6.1 repeated the r²SCAN+rVV10 points at (¼, ¼, ¼) and 600 eV. Coordinations are Hoppe's effective ones, with their weighted bond lengths. The dopants' and vacancies' sites aren't searched again in the reversed state, so it can differ in energy. Uniform reversal is a climbing elastic band on which the rows of anions along c are held in step, as is the ions' net shift along a and b. The atoms are otherwise free. A barrier is its top over the starting state. That top wasn't tested for a second unstable direction, so a lower way may lie beside it. The polarisation is half the charge that a reversal moves along c, by Berry phases. Those phases, and the images' and the reversed state's energies, are at (¼, ¼, ¼). The steepest slope is the field along c at which the band's own path would run downhill throughout. Nothing is relaxed in a field, so it only estimates the intrinsic coercive field. Real films switch by nuclei and moving walls, at lower fields. The free path holds no atoms, and its barrier depends on the cell's size. It was searched with PET-MAD, on which its way between the saddles rests. The other methods have only the saddle that is highest in the main one.", "known_errors": ["The checks against measurements give mean differences, for r²SCAN+rVV10 unless another method is named. Our marks were set beforehand. A value's is in brackets, and changes between compositions or stresses have to be within 50% of their size, with 80% going the right way.", "The polarisation by the tetragonal route, against spontaneous ones inferred from Y-doped HfO2 films: 12% off on 3 values (mark 20%). This met our marks.", "That polarisation, against √3 times the remanent one of (111) HfO2 films with Ce, Y or Zr: 2.1 times as large on 5 values (mark 20%); the changes are 46% off; 2 of 2 go the right way. This missed our marks. A remanent value counts only the part of a film that is polar and switches.", "The steepest slope of a uniform reversal's energy against its polarisation, on the route where it's least, against the coercive fields along c of (111) HfO2 films with Ce, Y or Zr: 7.7 times as large on 5 values (mark 50%). This missed our marks. Films switch by nuclei and moving walls.", "Barriers have no measured values. Other dopants weren't checked, nor the effects of vacancies or strain.", "VASP's r²SCAN+rVV10 differs by 4% on 22 barriers (of 74 meV per formula unit on average).", "In undoped crystals, on 24 barriers (of 106 meV per formula unit on average), the differences from the RPA are 5% for r²SCAN+rVV10, 7% for r²SCAN, 5% for PBEsol, 9% for LDA and 12% for HSE06.", "The free path is searched twice, the second time harder, and the lower sound one is kept. ", "Our DFT code warns that the Berry phases' mesh is coarse, but 2×2×4 k-points changed 15 polarisations by 0.3% at most.", "Another quasi-random arrangement of the dopants changed 48 uniform barriers by 11% on average, and 37 meV per formula unit at most."], "starting_state": {"r²SCAN+rVV10": {"a_b_c_A": [5.276, 5.075, 5.064], "angles_deg": [90.1, 90.0, 90.0], "volume_per_cation_site_A3": 33.89, "by_element": {"Be": {"coordination": 3.0, "bond_A": 1.564, "bader_charge_e": 1.76}, "Zr": {"coordination": 6.6, "bond_A": 2.14, "bader_charge_e": 2.69}, "O": {"coordination": 3.3, "bond_A": 2.114, "bader_charge_e": -1.35}}, "mean_anion_shifts_from_fluorite_A": {"tetragonal_along_a": 0.359, "polar_along_c": 0.265, "antipolar_along_c": 0.276}, "mean_stress_in_the_plane_GPa": -0.4}, "gap_eV": {"r²SCAN+rVV10": 4.0, "HSE06": 5.14}}, "uniform_reversal": {"by the tetragonal structure": {"motion": "The threefold oxygens go back through their fluorite sites, and the same layers end polar.", "barrier_meV_per_formula_unit": {"r²SCAN+rVV10": 22.8, "r²SCAN": 22.7, "HSE06": 20.6, "r²SCAN+rVV10 in VASP": 22.9}, "polarisation_uC_per_cm2": {"r²SCAN+rVV10": 49.3, "r²SCAN": 47.1, "PBEsol": 49.8, "LDA": 51.5}, "steepest_slope_as_a_field_there_and_back_MV_per_cm": {"r²SCAN+rVV10": [7.1, 15.6], "r²SCAN": [8.4, 17.8], "PBEsol": [6.9, 15.0], "LDA": [8.9, 14.5]}, "reversed_state's_energy_meV_per_formula_unit": {"r²SCAN+rVV10": 4.8, "r²SCAN": 4.8, "PBEsol": 3.3, "LDA": 3.7}, "r²SCAN+rVV10": {"tetragonal_minimum": "yes", "note": "A structure on the way lies below both polar states, so they're only metastable against it.", "polarisation_normal_to_the_film_uC_per_cm2": 28.8, "anions'_mean_travel_against_the_cations_A": 0.536, "effective_charge_of_an_anion_over_that_travel_e": -1.97, "images": {"charge_switched_uC_per_cm2": [0.0, 6.9, 14.7, 24.0, 31.1, 38.4, 48.9, 57.3, 64.8, 71.8, 77.3, 83.2, 88.3, 93.9, 96.6, 98.5], "energy_meV_per_formula_unit": [0.0, 5.5, 16.8, 22.9, 18.1, 4.4, -3.3, 1.8, 12.2, 19.7, 21.4, 18.6, 15.4, 15.0, 21.1, 4.8], "largest_force_left_eV_per_A": 0.04}}, "top": {"r²SCAN+rVV10": {"a_b_c_A": [5.235, 5.095, 5.076], "angles_deg": [89.8, 90.4, 90.2], "volume_per_cation_site_A3": 33.85, "by_element": {"Be": {"coordination": 3.0, "bond_A": 1.561, "bader_charge_e": 1.76}, "Zr": {"coordination": 6.4, "bond_A": 2.133, "bader_charge_e": 2.69}, "O": {"coordination": 3.1, "bond_A": 2.108, "bader_charge_e": -1.35}}, "mean_anion_shifts_from_fluorite_A": {"tetragonal_along_a": 0.309, "polar_along_c": 0.131, "antipolar_along_c": 0.121}, "mean_stress_in_the_plane_GPa": -1.5}, "gap_eV": {"r²SCAN+rVV10": 4.4, "HSE06": 5.55}}}, "with the layers changing roles": {"motion": "The spacer layers turn polar as the polar ones turn into spacers. Halfway is the Pbcn structure, or the tetragonal one where the antipolar shift vanishes.", "barrier_meV_per_formula_unit": {"r²SCAN+rVV10": 26.0, "r²SCAN": 25.3, "PBEsol": 24.0, "HSE06": 24.6, "r²SCAN+rVV10 in VASP": 25.9}, "polarisation_uC_per_cm2": {"r²SCAN+rVV10": 46.8, "r²SCAN": 44.7, "PBEsol": 47.3, "LDA": 48.9}, "steepest_slope_as_a_field_there_and_back_MV_per_cm": {"r²SCAN+rVV10": [7.6, 8.5], "r²SCAN": [7.1, 8.4], "PBEsol": [7.2, 8.5], "LDA": [6.8, 8.0]}, "reversed_state's_energy_meV_per_formula_unit": {"r²SCAN+rVV10": -5.1, "r²SCAN": -5.4, "PBEsol": -6.3, "LDA": -6.7}, "antipolar_shift_near_halfway_A": {"r²SCAN+rVV10": 0.01, "r²SCAN": 0.01, "PBEsol": 0.01, "LDA": 0.01}, "r²SCAN+rVV10": {"polarisation_normal_to_the_film_uC_per_cm2": 27.4, "anions'_mean_travel_against_the_cations_A": 0.499, "effective_charge_of_an_anion_over_that_travel_e": -2.02, "images": {"charge_switched_uC_per_cm2": [0.0, 4.7, 9.5, 14.3, 19.8, 25.6, 31.4, 37.5, 42.3, 48.5, 55.0, 61.8, 68.3, 73.9, 79.1, 84.1, 88.9, 93.6], "energy_meV_per_formula_unit": [0.0, 3.0, 9.5, 17.2, 23.5, 26.0, 24.4, 15.2, 13.2, 16.9, 21.9, 23.9, 21.4, 14.5, 5.7, -1.8, -5.1], "largest_force_left_eV_per_A": 0.06}}, "top": {"r²SCAN+rVV10": {"a_b_c_A": [5.236, 5.095, 5.075], "angles_deg": [89.8, 90.4, 90.2], "volume_per_cation_site_A3": 33.85, "by_element": {"Be": {"coordination": 3.0, "bond_A": 1.568, "bader_charge_e": 1.76}, "Zr": {"coordination": 6.3, "bond_A": 2.134, "bader_charge_e": 2.69}, "O": {"coordination": 3.1, "bond_A": 2.11, "bader_charge_e": -1.35}}, "mean_anion_shifts_from_fluorite_A": {"tetragonal_along_a": 0.304, "polar_along_c": 0.121, "antipolar_along_c": 0.111}, "mean_stress_in_the_plane_GPa": -1.1}, "gap_eV": {"r²SCAN+rVV10": 4.4, "HSE06": 5.56}}}, "across the cation planes": {"motion": "The threefold oxygens go on through a plane of cations, by the Pbcm structure. That moves charge the opposite way to the other two routes.", "barrier_meV_per_formula_unit": {"r²SCAN+rVV10": 142.2, "r²SCAN": 156.3, "PBEsol": 143.2, "LDA": 139.7, "HSE06": 176.7, "r²SCAN+rVV10 in VASP": 142.1}, "polarisation_uC_per_cm2": {"r²SCAN+rVV10": 70.2, "r²SCAN": 71.8, "PBEsol": 70.5, "LDA": 70.8}, "steepest_slope_as_a_field_there_and_back_MV_per_cm": {"r²SCAN+rVV10": [23.3, 13.3], "r²SCAN": [23.4, 14.2], "PBEsol": [23.3, 13.7], "LDA": [24.1, 13.9]}, "reversed_state's_energy_meV_per_formula_unit": {"r²SCAN+rVV10": 13.3, "r²SCAN": 14.2, "PBEsol": 11.3, "LDA": 10.5}, "r²SCAN+rVV10": {"polarisation_normal_to_the_film_uC_per_cm2": 41.1, "anions'_mean_travel_against_the_cations_A": 0.746, "effective_charge_of_an_anion_over_that_travel_e": -2.02, "images": {"charge_switched_uC_per_cm2": [0.0, 7.4, 16.1, 28.3, 46.7, 69.1, 88.7, 107.0, 122.2, 132.9, 140.4], "energy_meV_per_formula_unit": [0.0, 9.1, 50.2, 82.5, 121.4, 141.9, 126.2, 86.0, 43.6, 19.2, 13.3], "largest_force_left_eV_per_A": 0.03}}, "top": {"r²SCAN+rVV10": {"a_b_c_A": [5.309, 5.025, 4.991], "angles_deg": [91.6, 90.5, 90.1], "volume_per_cation_site_A3": 33.27, "by_element": {"Be": {"coordination": 2.9, "bond_A": 1.577, "bader_charge_e": 1.76}, "Zr": {"coordination": 6.1, "bond_A": 2.131, "bader_charge_e": 2.67}, "O": {"coordination": 3.0, "bond_A": 2.099, "bader_charge_e": -1.34}}, "mean_anion_shifts_from_fluorite_A": {"tetragonal_along_a": 0.381, "polar_along_c": 0.634, "antipolar_along_c": 0.62}, "mean_stress_in_the_plane_GPa": 2.5}, "gap_eV": {"r²SCAN+rVV10": 3.57, "HSE06": 4.69}}}}, "easiest_uniform_route": {"r²SCAN+rVV10": "by the tetragonal structure", "r²SCAN": "by the tetragonal structure", "HSE06": "by the tetragonal structure", "r²SCAN+rVV10 in VASP": "by the tetragonal structure"}, "lowest_free_path_found": {"search": "PET-MAD relaxed 14 paths, towards 3 reversed states. The one that was kept, by its r²SCAN+rVV10 top, began as the route by the tetragonal structure, taken as a moving front. It has 3 high summits in PET-MAD, of which r²SCAN+rVV10 refined 1.", "barrier_meV_per_formula_unit": {"r²SCAN+rVV10": 20.9, "r²SCAN": 19.7, "PBEsol": 19.0, "LDA": 16.1, "HSE06": 18.4, "r²SCAN+rVV10 in VASP": 20.9}, "r²SCAN+rVV10": {"barrier_eV_per_cell": 0.67, "barrier_over_the_lowest_uniform_one": 0.92, "rows_of_oxygen_at_the_top": {"under a fifth of the way": 2, "on their way": 6, "over four fifths of the way": 0}}, "top": {"r²SCAN+rVV10": {"a_b_c_A": [5.232, 5.098, 5.076], "angles_deg": [89.7, 90.4, 90.2], "volume_per_cation_site_A3": 33.84, "by_element": {"Be": {"coordination": 3.0, "bond_A": 1.557, "bader_charge_e": 1.76}, "Zr": {"coordination": 6.4, "bond_A": 2.134, "bader_charge_e": 2.69}, "O": {"coordination": 3.1, "bond_A": 2.109, "bader_charge_e": -1.35}}, "mean_anion_shifts_from_fluorite_A": {"tetragonal_along_a": 0.309, "polar_along_c": 0.131, "antipolar_along_c": 0.122}, "mean_stress_in_the_plane_GPa": -1.5}, "gap_eV": {"r²SCAN+rVV10": 4.43, "HSE06": 5.58}}}, "changes": {"from": "ZrO2 with Be on 3.12% of the cation sites and compensating vacancies on 1.56% of the O sites, stress-free", "the barrier to uniform reversal by the tetragonal structure, in meV per formula unit": {"r²SCAN+rVV10": 0.4, "r²SCAN": -0.1, "PBEsol": 0.1, "LDA": 0.1, "HSE06": -0.8, "methods_agree_on_the_sign": "too close to tell"}, "the barrier to uniform reversal with the layers changing roles, in meV per formula unit": {"r²SCAN+rVV10": 0.6, "r²SCAN": 0.0, "PBEsol": 0.3, "LDA": 0.9, "HSE06": -0.5, "methods_agree_on_the_sign": "too close to tell"}, "the barrier to uniform reversal across the cation planes, in meV per formula unit": {"r²SCAN+rVV10": 6.8, "r²SCAN": 5.9, "PBEsol": 6.4, "LDA": 9.8, "HSE06": 5.6, "methods_agree_on_the_sign": "yes"}, "the barrier on the lowest free path found, in meV per formula unit": {"r²SCAN+rVV10": 0.1, "r²SCAN": -0.4, "PBEsol": -0.3, "LDA": 0.4, "HSE06": -0.9, "methods_agree_on_the_sign": "too close to tell"}, "the polarisation that reverses by the tetragonal structure, in μC/cm²": {"r²SCAN+rVV10": 0.0, "r²SCAN": -0.1, "PBEsol": 0.1, "LDA": -0.1, "methods_agree_on_the_sign": "too close to tell"}, "the polarisation that reverses across the cation planes, in μC/cm²": {"r²SCAN+rVV10": 0.0, "r²SCAN": 0.0, "PBEsol": -0.3, "LDA": 0.0, "methods_agree_on_the_sign": "too close to tell"}}, "r²SCAN+rVV10_structure_at_the_top_by_the_tetragonal_structure": {"cell_A": [[10.471, 0.034, 0.006], [-0.069, 10.189, 0.006], [-0.069, 0.034, 10.153]], "fractional_positions": {"Be": "0.0442 0.9172 0.9956", "Zr": "0.0041 0.0042 0.5097; 0.0134 0.2674 0.2747; 0.9926 0.2391 0.7686; 0.0088 0.5100 0.0030; 0.0019 0.5077 0.5159; 0.9962 0.7569 0.2571; 0.9899 0.7537 0.7636; 0.2354 0.0074 0.2532; 0.2389 0.0110 0.7638; 0.2602 0.2439 0.0065; 0.2543 0.2433 0.5107; 0.2401 0.5106 0.2571; 0.2382 0.5045 0.7597; 0.2678 0.7452 0.0060; 0.2488 0.7510 0.5110; 0.5152 0.0067 0.0091; 0.5006 0.0079 0.5090; 0.4890 0.2584 0.2657; 0.4891 0.2522 0.7561; 0.5109 0.5068 0.0073; 0.5031 0.5113 0.5078; 0.4873 0.7510 0.2655; 0.4898 0.7493 0.7560; 0.7378 0.9895 0.2694; 0.7380 0.0144 0.7573; 0.7525 0.2557 0.9998; 0.7588 0.2461 0.4976; 0.7503 0.4962 0.2552; 0.7412 0.5081 0.7534; 0.7602 0.7491 0.0091; 0.7585 0.7453 0.5083", "O": "0.1511 0.1610 0.1571; 0.1074 0.1309 0.3980; 0.1392 0.1343 0.6413; 0.1164 0.1424 0.8894; 0.0854 0.4125 0.1624; 0.1518 0.3800 0.4001; 0.0804 0.3921 0.6631; 0.1673 0.3981 0.9172; 0.1500 0.6519 0.1416; 0.1005 0.6303 0.3894; 0.1404 0.6343 0.6383; 0.1096 0.6379 0.8864; 0.0752 0.9086 0.1452; 0.1498 0.8812 0.3902; 0.0872 0.8874 0.6489; 0.1647 0.8869 0.9058; 0.4071 0.1237 0.1359; 0.3530 0.1191 0.3853; 0.3891 0.1196 0.6355; 0.3607 0.1114 0.8877; 0.3393 0.3681 0.1603; 0.4047 0.3642 0.4125; 0.3285 0.3582 0.6619; 0.4159 0.3569 0.9111; 0.3989 0.6206 0.1372; 0.3507 0.6214 0.3887; 0.3894 0.6187 0.6352; 0.3599 0.6128 0.8858; 0.3336 0.8666 0.1554; 0.4030 0.8641 0.4087; 0.3313 0.8621 0.6597; 0.4210 0.8571 0.9114; 0.6792 0.1120 0.1226; 0.6048 0.1287 0.3795; 0.6403 0.1444 0.6302; 0.6032 0.1407 0.8829; 0.5975 0.3746 0.1458; 0.6529 0.3845 0.3994; 0.5774 0.4024 0.6603; 0.6614 0.3989 0.9025; 0.6526 0.6207 0.1313; 0.6045 0.6312 0.3818; 0.6400 0.6415 0.6336; 0.6062 0.6409 0.8850; 0.5845 0.8838 0.1599; 0.6495 0.8851 0.4155; 0.5787 0.9031 0.6659; 0.6734 0.8995 0.9124; 0.8621 0.1252 0.3584; 0.8900 0.1199 0.6251; 0.8496 0.1318 0.8771; 0.8477 0.3368 0.1595; 0.9040 0.3718 0.4056; 0.8282 0.3657 0.6480; 0.9116 0.3694 0.9031; 0.9007 0.6129 0.1370; 0.8519 0.6197 0.3844; 0.8912 0.6233 0.6350; 0.8560 0.6215 0.8822; 0.8306 0.8489 0.1712; 0.9017 0.8673 0.4092; 0.8327 0.8625 0.6661; 0.9275 0.8559 0.9256"}}, "run_times": ["tighter r²SCAN+rVV10 relaxations of the phases in our DFT code, 7 runs (95 atoms): 41 to 86 s each on 8 vCPUs (AMD EPYC, AMD EPYC 9755).", "one route's r²SCAN+rVV10 relaxations and elastic bands in our DFT code, with starts and steps from PET-MAD, 4 runs (95 atoms): 693 to 1,769 s each on 8 vCPUs (AMD EPYC 9755, Intel Xeon 6975P-C).", "a search for paths with PET-MAD, and its r²SCAN+rVV10 saddles in our DFT code, 2 runs (95 atoms): 1,149 to 1,335 s each on 16 vCPUs (Intel Xeon 6975P-C, Intel Xeon Platinum 8259CL).", "r²SCAN+rVV10 single points in our DFT code, with a search for lower electronic states and Bader charges (95 atoms): 1,343 s on 8 vCPUs (AMD EPYC).", "the phases, bands and saddle relaxed again in r²SCAN, in our DFT code, with steps from PET-MAD, 2 runs (95 atoms): 75 to 1,999 s each on 8 vCPUs (AMD EPYC, AMD EPYC 9755).", "tighter r²SCAN relaxations of the phases in our DFT code, 2 runs (95 atoms): 64 to 261 s each on 8 vCPUs (AMD EPYC 9755).", "r²SCAN single points in our DFT code, with a search for lower electronic states (95 atoms): 665 s on 8 vCPUs (AMD EPYC 9755).", "the phases, bands and saddle relaxed again in PBEsol, in our DFT code, with steps from PET-MAD, 2 runs (95 atoms): 57 to 1,490 s each on 8 vCPUs (AMD EPYC, AMD EPYC 9755).", "tighter PBEsol relaxations of the phases in our DFT code, 2 runs (95 atoms): 30 to 233 s each on 8 vCPUs (AMD EPYC, AMD EPYC 9755).", "PBEsol single points in our DFT code, with a search for lower electronic states (95 atoms): 207 s on 8 vCPUs (AMD EPYC 9755).", "the phases, bands and saddle relaxed again in LDA, in our DFT code, with steps from PET-MAD, 2 runs (95 atoms): 101 to 1,747 s each on 8 vCPUs (AMD EPYC 9755, Intel Xeon).", "tighter LDA relaxations of the phases in our DFT code, 2 runs (95 atoms): 41 to 140 s each on 8 vCPUs (AMD EPYC 9755).", "LDA single points in our DFT code, with a search for lower electronic states (95 atoms): 205 s on 8 vCPUs (AMD EPYC 9755).", "HSE06 single points in our DFT code, with a search for lower electronic states, 2 runs (95 atoms): 73 to 79 s each on one H100.", "r²SCAN+rVV10 single points in our DFT code, with a search for lower electronic states and Berry phases (95 atoms): 2,359 s on 8 vCPUs (AMD EPYC 9755).", "r²SCAN single points in our DFT code, with a search for lower electronic states and Berry phases (95 atoms): 2,190 s on 8 vCPUs (AMD EPYC 9755).", "PBEsol single points in our DFT code, with a search for lower electronic states and Berry phases (95 atoms): 637 s on 8 vCPUs (AMD EPYC 9755).", "LDA single points in our DFT code, with a search for lower electronic states and Berry phases (95 atoms): 516 s on 8 vCPUs (AMD EPYC 9755)."]}